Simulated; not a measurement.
{"formula": "Ca2TiMoO6", "space_group": "P2_1/c", "property": "effective masses", "method": {"name": "r²SCAN+U without spin–orbit coupling or phonons, as the bare bands' conductivity masses, averaged over each edge's carriers at 300 K", "program": "The DFT code and BoltzTraP2 26.3.1"}, "notes": ["A carrier's mass is the harmonic mean over directions.", "The distance to the next band is the least at one k-point, among the states within 0.1 eV of the edge.", "The masses are averaged over magnetic domains.", "The moments are held in their order, which a real crystal may have lost at 300 K. Another order, even of nearly the same energy, can halve or double a heavy mass.", "These masses can depend strongly on the U, and with the same U two codes differed by a quarter in one of our tests. Real carriers in such a crystal may hop as small polarons, which are left out.", "The remaining notes are on the crystal's structure and ground state.", "The gap in r²SCAN+U may be too narrow, but a U on Mo or W can also open a gap in a crystal that is really a metal.", "r²SCAN+U can choose the wrong magnetic order, or give one to a crystal that really has none."], "caution": "Some of these results are doubtful; see the notes after them.", "values": {"electron_mass_mₑ": 1.0, "electron_masses_by_direction_mₑ": {"normal to the ab plane": 0.75, "along b": 1.3, "along a": 1.4}, "electron_density_of_states_mass_mₑ": 2.4, "effective_density_of_conduction_states_at_300_K_per_cm3": 9.3e+19, "distance_to_the_next_conduction_band_of_its_spin_eV": 0.2, "hole_mass_mₑ": 5.7, "hole_masses_by_direction_mₑ": {"at 6° from [10−1]": 4.7, "along b": 5.0, "at 26° from the normal to the bc plane": 9.1}, "hole_density_of_states_mass_mₑ": 7.0, "effective_density_of_valence_states_at_300_K_per_cm3": 4.7e+20, "distance_to_the_next_valence_band_of_its_spin_eV": 0.0}, "structure": {"cell": {"a": 5.43, "b": 5.557, "c": 9.441, "beta": 125.55}, "sites": [["Ca", "4e", 0.2624, 0.048, 0.7489], ["Ti", "2a", 0, 0, 0], ["Mo", "2d", 0.5, 0, 0.5], ["O", "4e", 0.1597, 0.0254, 0.2476], ["O", "4e", 0.2448, 0.7167, 0.0489], ["O", "4e", 0.3388, 0.2065, 0.0454]], "relaxed_in": "r²SCAN+U (U = 1.4 eV on Ti and 2.7 eV on Mo)", "starting_structure": "a guess, made by putting other elements into a known structure and scaling its cell"}, "ground_state": {"method": "r²SCAN+U", "program": "dft", "energy_above_hull_meV_per_atom": 4, "magnetic_order": "antiferromagnetic"}, "notes_on_the_results": {"notes": ["The magnetic cell is twice as large as the crystal's primitive cell. That folds the bands, so the next band can be the same one, brought from another wavevector."], "on_the_method": {"known_error": "We have no test on magnets or on bands as narrow as its holes', whose masses depend strongly on the functional and the U, and whose real carriers often hop as small polarons."}}, "run_times": {"this_property": ["r²SCAN+U single point with band energies, 5 runs (40 atoms, 96 k-points, spin-polarised): from 83 s (bands at 64 k-points) to 4.2 min (bands at 304 k-points) on 16 vCPUs (AMD EPYC), summing to 17 min.", "BoltzTraP2, band interpolation and Boltzmann transport (40 atoms, 14 bands, 593 irreducible k-points): 7 s on 4 vCPUs (AMD EPYC).", "Together these used 4.6 vCPU-hours."]}}